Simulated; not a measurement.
{"formula": "Sr3P4O13", "space_group": "P-1", "property": "phonon spectrum", "method": {"name": "harmonic phonons by finite displacements in r²SCAN", "program": "The DFT code for the forces and phonopy 4.13 for the interpolation, with our own scripts for the force constants and sums", "known_error": "In our tests of r²SCAN on insulators without moments, the highest optical frequency at Γ, without any longitudinal shift, was typically 1.3% from the measured one (91 crystals) and the entropy at 298 K 1.2% (62), with nine in ten within about 6 and 4%, but one soft polar mode was 30% too low."}, "notes": ["The force constants are from frozen waves at 8 distinct wavevectors, on a superlattice that is at least 14 Å across.", "The LO–TO splitting is from Born charges and ε∞ found by perturbation theory with r²SCAN.", "The optical frequencies at Γ are without the shift of the longitudinal modes.", "The sums over the modes are given whether or not the crystal survives to each temperature, and leave out anharmonicity and thermal expansion.", "An instability between the calculated wavevectors could be missed, as could a weak one to a uniform strain.", "The Debye temperature is that of a Debye spectrum with the same mean frequency, and can lie far from the usual one, which rests on the sound waves.", "The dispersion's lines are in the reciprocal axes of the conventional cell, and run from Γ up to the wave that doubles the primitive cell. A point with * is interpolated, which is least sure for the lowest branches, and can make a real mode imaginary. At ζ = 0 the longitudinal modes have their shift for that direction. Only the lowest and the highest modes are listed, and … stands for the rest.", "Wavevectors q are in the reciprocal axes of the conventional cell.", "The remaining notes are on the crystal's structure and ground state.", "The gap in r²SCAN is typically 20 to 30% too narrow, by our tests."], "structure": {"cell": {"a": 7.285, "b": 7.732, "c": 10.184, "alpha": 102.32, "beta": 103.46, "gamma": 94.49}, "sites": [["Sr", "2i", 0.2074, 0.2173, 0.1374], ["Sr", "2i", 0.2528, 0.0223, 0.7591], ["Sr", "2i", 0.2852, 0.7703, 0.376], ["P", "2i", 0.1365, 0.4612, 0.86], ["P", "2i", 0.1698, 0.1914, 0.4884], ["P", "2i", 0.3249, 0.8111, 0.0241], ["P", "2i", 0.361, 0.538, 0.6545], ["O", "2i", 0.0273, 0.1799, 0.5737], ["O", "2i", 0.0442, 0.4864, 0.2141], ["O", "2i", 0.095, 0.129, 0.3325], ["O", "2i", 0.1248, 0.2821, 0.8936], ["O", "2i", 0.1635, 0.9003, 0.9521], ["O", "2i", 0.2349, 0.6027, 1.002], ["O", "2i", 0.2395, 0.4049, 0.5157], ["O", "2i", 0.2935, 0.4669, 0.7743], ["O", "2i", 0.3163, 0.7202, 0.6418], ["O", "2i", 0.3464, 0.1065, 0.5433], ["O", "2i", 0.3772, 0.8851, 0.181], ["O", "2i", 0.4332, 0.4865, 0.3181], ["O", "2i", 0.4948, 0.808, 0.9633]], "relaxed_in": "r²SCAN", "starting_structure": "a measured one from the Crystallography Open Database"}, "values": {"has_imaginary_modes": false, "highest_frequency_cm-1": 1280, "optical_frequencies_at_gamma_cm-1": [41, 60, 73, 80, 85, 89, 96, 103, 104, 108, 108, 112, 112, 113, 121, 122, 128, 133, 137, 141, 143, 146, 147, 152, 154, 155, 158, 161, 165, 167, 169, 172, 176, 181, 187, 191, 200, 202, 202, 211, 215, 218, 220, 222, 240, 263, 283, 312, 316, 323, 331, 344, 345, 346, 352, 356, 357, 359, 362, 380, 382, 435, 435, 442, 448, 472, 483, 486, 494, 502, 503, 512, 514, 518, 523, 533, 540, 552, 555, 560, 567, 581, 583, 597, 599, 657, 664, 724, 743, 769, 786, 916, 917, 948, 956, 1000, 1004, 1015, 1016, 1052, 1060, 1083, 1092, 1099, 1102, 1108, 1117, 1132, 1137, 1151, 1155, 1164, 1188, 1220, 1222, 1232, 1248], "highest_longitudinal_frequency_at_gamma_cm-1": 1280, "frequencies_at_zone_boundary_cm-1": {"q = (0, 1/2, 0)": [39, 46, 52, 60, 70, 73, 77, 80, 84, 96, 97, 103, 104, 109, 109, 113, 115, 122, 125, 129, 135, 139, 139, 140, 142, 146, 151, 158, 161, 163, 167, 168, 169, 170, 175, 183, 189, 191, 193, 199, 201, 206, 208, 211, 216, 218, 223, 241, 270, 281, 314, 316, 327, 332, 342, 343, 351, 353, 356, 358, 361, 366, 375, 382, 436, 437, 440, 446, 472, 488, 489, 490, 501, 502, 512, 516, 521, 533, 535, 551, 552, 555, 564, 565, 582, 585, 597, 601, 661, 664, 734, 741, 776, 785, 911, 942, 959, 960, 1004, 1006, 1014, 1018, 1064, 1065, 1082, 1093, 1094, 1109, 1111, 1117, 1133, 1138, 1151, 1157, 1162, 1181, 1226, 1234, 1244, 1260], "q = (1/2, 0, 0)": [40, 54, 59, 62, 75, 76, 78, 80, 92, 98, 100, 103, 106, 106, 106, 116, 118, 122, 125, 128, 133, 134, 136, 145, 146, 149, 152, 153, 155, 159, 161, 171, 172, 175, 175, 181, 189, 189, 198, 199, 200, 205, 210, 212, 215, 225, 230, 233, 275, 278, 317, 320, 326, 329, 346, 346, 348, 350, 355, 356, 361, 362, 380, 380, 432, 437, 442, 451, 476, 477, 489, 492, 500, 512, 513, 516, 518, 525, 532, 535, 554, 557, 567, 568, 583, 586, 597, 597, 656, 660, 734, 738, 776, 782, 916, 916, 949, 950, 1001, 1005, 1013, 1016, 1061, 1063, 1092, 1097, 1102, 1103, 1113, 1127, 1132, 1140, 1151, 1158, 1187, 1188, 1219, 1227, 1251, 1257], "q = (0, 0, 1/2)": [43, 46, 47, 54, 72, 78, 79, 86, 86, 93, 95, 99, 107, 107, 108, 116, 121, 121, 129, 130, 131, 138, 140, 141, 143, 145, 146, 154, 157, 158, 161, 162, 171, 172, 178, 179, 186, 187, 191, 197, 197, 209, 212, 218, 224, 225, 235, 236, 273, 277, 316, 317, 327, 328, 343, 345, 346, 351, 356, 357, 359, 362, 378, 380, 435, 442, 443, 445, 483, 483, 492, 493, 500, 508, 514, 519, 522, 530, 541, 542, 552, 553, 560, 567, 579, 585, 598, 600, 660, 660, 734, 738, 777, 779, 922, 931, 952, 954, 1004, 1004, 1016, 1017, 1056, 1057, 1096, 1098, 1102, 1104, 1105, 1121, 1133, 1136, 1151, 1162, 1171, 1203, 1221, 1230, 1237, 1250], "q = (1/2, 0, 1/2)": [46, 61, 71, 72, 74, 77, 85, 89, 94, 96, 96, 98, 99, 104, 109, 110, 118, 119, 124, 127, 130, 134, 138, 139, 141, 142, 149, 150, 153, 160, 161, 166, 172, 177, 183, 184, 184, 187, 196, 201, 203, 207, 208, 214, 218, 222, 232, 247, 275, 279, 318, 320, 323, 331, 343, 346, 348, 350, 354, 359, 360, 362, 379, 381, 431, 438, 441, 452, 471, 483, 485, 496, 497, 504, 515, 516, 521, 526, 532, 540, 551, 559, 566, 567, 583, 585, 597, 598, 651, 666, 734, 739, 778, 781, 917, 918, 948, 952, 1000, 1005, 1014, 1015, 1054, 1070, 1083, 1094, 1100, 1108, 1113, 1126, 1136, 1143, 1150, 1160, 1163, 1211, 1227, 1227, 1242, 1257], "q = (1/2, 1/2, 1/2)": [49, 64, 66, 71, 75, 78, 81, 83, 89, 97, 98, 100, 104, 109, 110, 112, 117, 120, 122, 124, 135, 136, 139, 145, 146, 147, 155, 155, 162, 162, 165, 166, 171, 174, 179, 182, 182, 185, 186, 199, 203, 206, 210, 216, 216, 224, 226, 240, 268, 289, 315, 319, 329, 333, 342, 345, 346, 352, 355, 359, 359, 369, 377, 380, 435, 436, 441, 443, 473, 479, 487, 490, 503, 507, 509, 517, 522, 522, 530, 541, 554, 555, 563, 570, 581, 585, 596, 599, 660, 663, 730, 747, 768, 786, 912, 924, 955, 955, 1002, 1006, 1015, 1016, 1055, 1073, 1088, 1092, 1102, 1105, 1111, 1126, 1130, 1140, 1155, 1156, 1175, 1186, 1215, 1229, 1241, 1272], "q = (1/2, 1/2, 0)": [57, 66, 69, 73, 74, 78, 85, 91, 93, 94, 97, 99, 108, 112, 114, 115, 117, 118, 122, 127, 128, 136, 139, 142, 145, 149, 152, 154, 156, 161, 166, 167, 171, 172, 174, 179, 187, 190, 192, 197, 202, 206, 210, 211, 217, 221, 224, 231, 278, 281, 319, 323, 328, 329, 342, 347, 348, 355, 356, 357, 359, 367, 377, 378, 433, 438, 440, 443, 475, 482, 486, 493, 503, 505, 512, 517, 524, 525, 531, 534, 553, 555, 563, 565, 582, 585, 597, 599, 658, 665, 730, 738, 779, 781, 919, 922, 951, 953, 1003, 1005, 1015, 1016, 1063, 1068, 1093, 1098, 1102, 1104, 1114, 1115, 1133, 1140, 1158, 1161, 1170, 1179, 1217, 1220, 1254, 1267], "q = (0, 1/2, 1/2)": [58, 58, 61, 61, 70, 73, 76, 83, 88, 93, 97, 98, 103, 105, 110, 112, 121, 123, 124, 127, 128, 130, 135, 138, 144, 148, 151, 155, 162, 164, 169, 171, 173, 174, 177, 181, 187, 188, 196, 196, 199, 205, 211, 213, 216, 218, 230, 230, 274, 280, 316, 316, 329, 329, 342, 342, 348, 351, 355, 360, 363, 365, 380, 381, 433, 439, 440, 447, 479, 480, 488, 493, 504, 507, 512, 516, 519, 524, 538, 540, 554, 556, 559, 562, 583, 584, 598, 600, 660, 663, 743, 744, 778, 778, 914, 923, 960, 967, 1005, 1006, 1014, 1016, 1060, 1063, 1087, 1093, 1100, 1103, 1111, 1116, 1134, 1136, 1150, 1158, 1166, 1182, 1225, 1233, 1246, 1263]}, "dispersion_cm-1": {"(ζ, 0, 0)": {"ζ = 0": [0, 0, 0, 46, 60, 73, 80, 85, 89, 96, 103, 104, 108, 109, 111, 113, 113, "…", 1189, 1220, 1232, 1245, 1254], "ζ = 1/4*": [28, 33, 56, 58, 66, 76, 82, 85, 90, 92, 95, 101, 104, 110, 112, "…", 1188, 1219, 1229, 1248, 1256], "ζ = 1/2": [40, 53, 59, 62, 75, 76, 78, 80, 92, 98, 100, 103, 106, 106, 107, "…", 1188, 1219, 1227, 1251, 1257]}, "(0, ζ, 0)": {"ζ = 0": [0, 0, 0, 44, 60, 74, 80, 85, 89, 96, 103, 104, 108, 109, 111, 113, 114, "…", 1188, 1220, 1232, 1242, 1257], "ζ = 1/4*": [24, 31, 43, 55, 65, 68, 80, 81, 89, 95, 100, 103, 105, 106, 112, "…", 1184, 1224, 1233, 1243, 1259], "ζ = 1/2": [39, 46, 52, 60, 70, 73, 77, 80, 84, 96, 97, 103, 104, 109, 109, "…", 1181, 1226, 1234, 1244, 1260]}, "(0, 0, ζ)": {"ζ = 0": [0, 0, 0, 54, 60, 73, 80, 85, 89, 96, 103, 104, 108, 109, 111, 113, 113, "…", 1203, 1220, 1232, 1234, 1251], "ζ = 1/4*": [25, 28, 44, 56, 61, 69, 83, 84, 88, 95, 98, 104, 104, 109, 111, "…", 1203, 1220, 1231, 1236, 1250], "ζ = 1/2": [43, 46, 47, 54, 72, 78, 79, 86, 86, 93, 95, 99, 107, 107, 108, "…", 1203, 1221, 1230, 1237, 1250]}}, "density_of_states": {"bin_width_cm-1": 100, "percent_of_modes": [9, 24, 8, 12, 7, 13, 2, 3, 0, 3, 7, 8, 4]}, "mean_frequency_cm-1": 479, "mean_frequency_by_element_cm-1": {"Sr": 128, "P": 640, "O": 511}, "debye_temperature_of_the_mean_frequency_K": 919, "widest_gap_cm-1": 125, "branch_groups": [{"branches": 48, "range_cm-1": [0, 248], "kinetic_energy_percent": {"O": 50, "Sr": 37, "P": 13}}, {"branches": 2, "range_cm-1": [263, 289], "kinetic_energy_percent": {"O": 87, "P": 10}}, {"branches": 4, "range_cm-1": [312, 333], "kinetic_energy_percent": {"O": 93}}, {"branches": 8, "range_cm-1": [341, 369], "kinetic_energy_percent": {"O": 89, "P": 11}}, {"branches": 2, "range_cm-1": [375, 382], "kinetic_energy_percent": {"O": 80, "P": 19}}, {"branches": 4, "range_cm-1": [431, 452], "kinetic_energy_percent": {"O": 93}}, {"branches": 16, "range_cm-1": [471, 572], "kinetic_energy_percent": {"O": 75, "P": 25}}, {"branches": 2, "range_cm-1": [579, 587], "kinetic_energy_percent": {"O": 79, "P": 21}}, {"branches": 2, "range_cm-1": [596, 601], "kinetic_energy_percent": {"O": 78, "P": 22}}, {"branches": 2, "range_cm-1": [651, 666], "kinetic_energy_percent": {"P": 53, "O": 47}}, {"branches": 2, "range_cm-1": [725, 748], "kinetic_energy_percent": {"O": 53, "P": 47}}, {"branches": 2, "range_cm-1": [768, 786], "kinetic_energy_percent": {"P": 57, "O": 43}}, {"branches": 4, "range_cm-1": [911, 971], "kinetic_energy_percent": {"O": 82, "P": 18}}, {"branches": 2, "range_cm-1": [1000, 1006], "kinetic_energy_percent": {"O": 91}}, {"branches": 2, "range_cm-1": [1012, 1018], "kinetic_energy_percent": {"O": 88, "P": 12}}, {"branches": 2, "range_cm-1": [1052, 1075], "kinetic_energy_percent": {"O": 82, "P": 17}}, {"branches": 16, "range_cm-1": [1082, 1280], "kinetic_energy_percent": {"O": 60, "P": 40}}], "zero_point_energy_meV_per_atom": 89.1, "vibrational_free_energy_meV_per_atom": {"50 K": 89, "100 K": 87, "200 K": 77, "298 K": 61, "600 K": -20, "1000 K": -179}, "vibrational_entropy_J_per_K_mol_atoms": {"50 K": 1.6, "100 K": 5.5, "200 K": 12.8, "298 K": 18.7, "600 K": 32.1, "1000 K": 43.7}, "isochoric_heat_capacity_J_per_K_mol_atoms": {"50 K": 3.4, "100 K": 7.8, "200 K": 13.2, "298 K": 16.6, "600 K": 21.5, "1000 K": 23.5}, "isochoric_specific_heat_at_298_K_J_per_g_K": 0.557, "mean_on_site_force_constant_N_per_m": {"Sr": 104, "P": 1031, "O": 363}, "rms_displacement_along_one_axis_at_298_K_Å": {"Sr": 0.097, "P": 0.082, "O": 0.112}, "rms_displacement_along_one_axis_at_0_K_Å": {"Sr": 0.043, "P": 0.042, "O": 0.062}, "rms_displacement_by_axis_at_298_K_Å": {"Sr": {"a": 0.089, "b": 0.102, "c": 0.097}, "P": {"a": 0.079, "b": 0.083, "c": 0.083}, "O": {"a": 0.112, "b": 0.11, "c": 0.113}}}, "ground_state": {"method": "r²SCAN", "program": "dft", "energy_above_hull_meV_per_atom": 0, "magnetic_order": "none"}, "notes_on_the_results": {"notes": ["The zone's boundary is listed only where a wave doubles the cell. The softest mode there has 49% of its kinetic energy on O and 42% on Sr. O moves furthest."]}, "run_times": {"this_property": ["r²SCAN single point, 541 runs: from 9 s (40 atoms, 32 k-points) to 53 s (80 atoms, 16 k-points) on 16 vCPUs (AMD EPYC), summing to 4.4 h.", "r²SCAN DFPT permittivity and Born charges with their ground state (40 atoms, 24 k-points, further k-points of its own for the field's response): 47 s on 16 vCPUs (AMD EPYC).", "phonopy, phonon spectrum and thermal properties from given force constants (40 atoms): 18 s on 4 vCPUs (AMD EPYC).", "phonopy, phonon density of states from given force constants (40 atoms): 8 s on 4 vCPUs (AMD EPYC).", "phonopy, phonon dispersion from given force constants (40 atoms): 2 s on 4 vCPUs (AMD EPYC).", "Together these used 70 vCPU-hours."]}}